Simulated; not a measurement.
{"formula": "Sr2SmCu2NbO8", "space_group": "I4/mcm", "property": "relaxed structure and formation energy", "method": {"name": "r²SCAN+U (U = 3 eV on Cu)", "program": "our DFT code", "known_error": "On oxides, oxysalts and halides of mono- and divalent Cu in our tests, each left out of the fit of its elements' energies, it missed measured formation enthalpies by 0.02 eV per atom on average. Its competing phases and elements may have used one too. Put on one zero, their energies agreed within 0.13 meV per atom in nine of ten, but about one magnetic run in fifty ended in another state."}, "notes": ["A learned potential took the relaxation's first steps, and DFT finished it. No distortion of lower symmetry was looked for, except any that an order of spins or orbitals brings, so the crystal may be unstable against one.", "The hull is built from a list of measured and predicted phases of these elements, in the same method. Most of those were relaxed by a learned potential and then loosely by DFT, which in a few left the potential's cell as it was.", "The energies of the metals with a U, and of O₂, F₂ and Cl₂, each have a shift that is fitted to measured formation enthalpies.", "A label such as O1 counts that element's sites, in the structure's order.", "Our list of phases has no other structure of this formula, so none was compared.", "Sm is calculated as trivalent, with its 4f electrons held in the core, so their moment and levels are left out. Its PAW file is pslibrary's, regenerated with an added f projector that was set by agreement with VASP.", "Holding 4f in the core leaves false steps in formation energy from one lanthanide to the next. In our tests against measurement, and relative to La₂O₃, the sesquioxides in plain r²SCAN are bound too weakly by 0.4 eV for each Pr, 0.25 for Nd and 0.1 for Sm, and too strongly by up to 0.1 for Tb to Er and 0.2 for Tm. Gd's and Lu's, with 4f in the valence, are 0.15 and 0.2 too weak on that scale. The steps are smaller in alloys. The energy above the hull mostly cancels these steps. A frozen 4f shell overstates the lanthanides' contraction. In our r²SCAN tests against measured cells, insulators' volumes were typically 2% too large with Pr or Nd and 1 to 2% too small with Dy to Tm, against 0.5% too large with Y, La or Lu. Sm's empty 4f level may really lie below the conduction band, and narrow the gap.", "In our tests on ten oxides and oxychlorides of divalent Cu, the gap in r²SCAN with a U missed measured ones by 0.4 eV on average, and was from 1.0 too narrow to 0.4 too wide.", "r²SCAN+U can choose the wrong magnetic order, or give one to a crystal that really has none."], "caution": "Some of these results are doubtful; see the notes after them.", "values": {"formation_energy_eV_per_atom": -2.682, "energy_above_hull_meV_per_atom": 0, "band_gap_eV": 1.31, "gap_is_direct": false, "least_direct_gap_eV": 1.68, "density_g_per_cm3": 6.39, "volume_Å3_per_atom": 12.51, "magnetic_order_without_4f_moments": "antiferromagnetic", "kind_of_order_is_decided_in_this_method": true, "net_moment_without_4f_moments_μB_per_formula_unit": 0.0, "dimensions_of_bonding": 3, "is_polar": false, "nearest_neighbours_Å": {"Cu–O": 1.94, "Nb–O": 1.95, "Sm–O": 2.43, "Sr–O": 2.73}, "neighbours": {"Sr": "10 O (2 at 2.73, 6 at 2.77 and 2 at 2.81 Å) [2 more O at 3.38 Å]", "Sm": "8 O (4 at 2.43 and 4 at 2.47 Å) [SmO₈ cube]", "Cu": "5 O (4 at 1.94 and 1 at 2.22 Å) [CuO₅ square pyramid]", "Nb": "6 O (2 at 1.95 and 4 at 2.00 Å) [NbO₆ octahedron]", "O1": "1 Nb at 1.95 Å, 1 Cu at 2.22 Å (Nb–O–Cu 180°) and 4 Sr at 2.77 Å", "O2": "2 Nb at 2.00 Å (151° apart) and 2 Sr at 2.73 Å", "O3": "2 Cu at 1.94 Å (170° apart), 2 Sm at 2.43 and 2.47 Å and 2 Sr at 2.77 and 2.81 Å"}, "shortest_distances_of_other_pairs_Å": {"Sm–Cu": 3.21, "Sr–Cu": 3.3, "Cu–Cu": 3.34, "Sr–Sm": 3.51, "Sr–Nb": 3.6, "Sr–Sr": 3.87, "Sm–Sm": 3.87, "Nb–Nb": 3.87}, "lowest_mixture_of_other_formulas": [{"formula": "Sr2SmNbO6", "space_group": "P2_1/c", "share_of_atoms": 0.714, "formation_energy_eV_per_atom": -3.418, "structure_is_from": "the Materials Project"}, {"formula": "CuO", "space_group": "C2/c", "share_of_atoms": 0.286, "formation_energy_eV_per_atom": -0.813, "structure_is_from": "the Materials Project"}], "energy_above_that_mixture_meV_per_atom": -9}, "structure": {"cell": {"a": 5.478, "c": 23.345}, "sites": [["Sr", "8g", 0, 0.5, 0.0997], ["Sm", "4b", 0, 0.5, 0.25], ["Cu", "8f", 0, 0, 0.1785], ["Nb", "4c", 0, 0, 0], ["O", "8f", 0, 0, 0.0834], ["O", "8h", 0.1845, 0.6845, 0], ["O", "16l", 0.247, 0.747, 0.3142]], "relaxed_in": "r²SCAN+U (U = 3 eV on Cu)", "before_relaxation": {"source": "a calculated one from the Materials Project", "space_group": "I4/mcm", "cell": {"a": 5.521, "c": 23.662}, "sites": [["Sr", "8g", 0, 0.5, 0.0997], ["Sm", "4b", 0, 0.5, 0.25], ["Cu", "8f", 0, 0, 0.1799], ["Nb", "4c", 0, 0, 0], ["O", "8f", 0, 0, 0.0838], ["O", "8h", 0.1806, 0.6806, 0], ["O", "16l", 0.2455, 0.7455, 0.314]]}}, "notes_on_the_results": {"notes": ["Through its 10 O, Sr shares faces with 4 Sr, 1 Sm and 4 Cu, edges with 1 Sr and 4 Nb, and corners with 4 Sr and 4 Sm. Through its 8 O, Sm shares faces with 2 Sr, edges with 4 Sm and 8 Cu, and corners with 8 Sr. Through its 5 O, Cu shares faces with 4 Sr, edges with 4 Sm, and corners with 4 Cu (Cu–O–Cu 170°) and 1 Nb. Through its 6 O, Nb shares edges with 8 Sr, and corners with 2 Cu and 4 Nb (Nb–O–Nb 151°).", "The formation energy is relative to fcc Sr (ferromagnetic in r²SCAN, unlike the real metal; the moments lower that metal by about 8 meV per Sr atom), rhombohedral Sm, Cu's fitted energy, bcc Nb and O₂'s fitted energy.", "The relaxed crystal is itself among the listed phases, one from the Materials Project, and the Materials Project or the COD lists a sample in its space group.", "Occupations of the d shells' natural orbitals, out of 1 for each spin, with U = 3 eV on Cu: Cu, majority 1.00 × 3, 0.98, 0.97 and minority 1.00 × 3, 0.97, 0.42.", "The electrons with a U may settle in several states, and this is the lowest that a search found in this cell.", "The band gap is indirect, from the zone-boundary point k = (0.5, 0, 0.5) to the zone-boundary point k = (0.5, 0.5, 0). The least direct gap lies at the zone-boundary point k = (0.5, 0.5, 0). Here k is in the reciprocal axes of the conventional cell."]}, "run_times": {"relaxation_and_ground_state": ["The learned potential PET-OMat, first guess at the structure, which DFT may not use (28 atoms): 11 s on 4 vCPUs (AMD EPYC).", "Our DFT code, r²SCAN+U single point, 5 runs (28 atoms): from 20 s (25 k-points, spin-polarised, light settings) to 1.7 min (25 k-points, spin-polarised) on 4 vCPUs (AMD EPYC), summing to 3.9 min.", "Our DFT code, r²SCAN+U single point, 15 runs (spin-polarised): from 12 s (28 atoms, 72 k-points, light settings) to 53 s (56 atoms, 36 k-points, light settings) on 16 vCPUs (AMD EPYC), summing to 6.7 min.", "Our DFT code, r²SCAN+U search for the lowest filling of the orbitals, 2 runs (28 atoms, 9 k-points, spin-polarised, light settings): 24 s to 13 min each on 4 vCPUs (AMD EPYC).", "Our DFT code, r²SCAN+U relaxation, 2 runs (28 atoms, spin-polarised): 46 s (100 k-points, 6 steps) and 98 s (147 k-points, 9 steps) on 16 vCPUs (AMD EPYC).", "Our DFT code, r²SCAN+U single point with band energies, 2 runs (28 atoms, 100 k-points, spin-polarised): 26 s (bands at 27 k-points) and 38 s (bands at 41 k-points) on 16 vCPUs (AMD EPYC).", "Together these used 3.9 vCPU-hours."]}}